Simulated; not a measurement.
{"formula": "WMo3", "space_group": "R-3m", "property": "Raman spectrum", "method": {"name": "harmonic modes at Γ, from force constants by perturbation theory in r²SCAN", "program": "The DFT code, with our own scripts for the modes and their symmetries", "known_error": "In our tests on 8 metals, half of 23 measured Raman lines were met within 2.1%, but three were 13 to 15% off."}, "notes": ["The k-points can move a metal's low modes far: in our tests a denser mesh raised one by half in one metal, and made a large imaginary one real in another.", "The values leave out spin–orbit coupling."], "values": {"lines_allowed_by_symmetry": 0, "strongest_line_cm-1": null, "strongest_line_percent_of_area": null, "strongest_line_efficiency_1e-9_per_cm_per_sr": 0, "total_efficiency_1e-9_per_cm_per_sr": 0, "lines": [], "optical_modes_by_where_symmetry_allows_them": {"infrared": "2A2u + 3Eu", "neither Raman nor infrared": "A1u"}}, "structure": {"cell": {"a": 8.925, "c": 2.734}, "sites": [["W", "3a", 0, 0, 0], ["Mo", "9e", 0.5, 0, 0]], "relaxed_in": "r²SCAN", "starting_structure": "a calculated one from the Alexandria database"}, "ground_state": {"method": "r²SCAN", "program": "dft", "energy_above_hull_meV_per_atom": 4, "magnetic_order": "none"}, "notes_on_the_results": {"notes": ["There is no first-order Raman line. Weaker scattering by pairs of phonons isn't calculated.", "A separate calculation of its harmonic spectrum, by frozen waves, found no imaginary mode at its own wavevectors."]}, "run_times": {"this_property": ["r²SCAN DFPT Γ-point phonons with their ground state (4 atoms, 3,456 k-points): 9.1 min on 16 vCPUs (AMD EPYC)."]}}